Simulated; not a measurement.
{"formula": "Ca3Mo2Si4O14", "space_group": "C2/c", "property": "electric field gradients and quadrupole couplings", "method": {"name": "r²SCAN+U (U = 2.7 eV on Mo)", "program": "dft", "known_error": "In our tests on 74 crystals, none a known magnet or with a U, 83 quadrupole couplings lay typically 10% from the measured ones, but small ones can be far off, and in four salts with nearly degenerate d orbitals Fe's Mössbauer splittings were mostly 1.6 to 3 times too large."}, "notes": ["The gradients are for atoms at rest. Vzz is the tensor's principal value of largest size. A coupling is the size of eQVzz/h, for the isotope's tabulated quadrupole moment Q (Stone, IAEA, INDC(NDS)-0833, 2021). A site's number counts its element's sites in the structure's order.", "The gradients are those of the magnetic state, whose order, uneven filling of the orbitals or slight distortion can give a site a gradient or an asymmetry that the structure's symmetry forbids. Where it makes a site's atoms differ, the largest is given. An NQR line leaves out the hyperfine field of that order, which would split it.", "The remaining notes are on the crystal's structure and ground state.", "The gap in r²SCAN+U may be too narrow, but a U on Mo or W can also open a gap in a crystal that is really a metal.", "r²SCAN+U can choose the wrong magnetic order, or give one to a crystal that really has none."], "caution": "Some of these results are doubtful; see the notes after them.", "structure": {"cell": {"a": 17.311, "b": 7.633, "c": 10.168, "beta": 123.39}, "sites": [["Ca", "4e", 0, 0.3079, 0.25], ["Ca", "8f", 0.2046, 0.0345, 0.4659], ["Mo", "4a", 0, 0, 0], ["Mo", "4e", 0, 0.7946, 0.25], ["Si", "8f", 0.1297, 0.352, 0.653], ["Si", "8f", 0.1802, 0.2878, 0.1557], ["O", "8f", 0.0578, 0.424, 0.6921], ["O", "8f", 0.0734, 0.0007, 0.7406], ["O", "8f", 0.0908, 0.2069, 0.5143], ["O", "8f", 0.1004, 0.1743, 0.0078], ["O", "8f", 0.1714, 0.4913, 0.0946], ["O", "8f", 0.19, 0.285, 0.3205], ["O", "8f", 0.2229, 0.2839, 0.8239]], "relaxed_in": "r²SCAN+U (U = 2.7 eV on Mo)", "starting_structure": "a calculated one from the Materials Project"}, "values": {"sites": {"Ca1": {"Vzz_1e21_V_per_m2": 3.1, "asymmetry": 0.13, "isotope": "43Ca", "quadrupole_coupling_size_MHz": 3.06, "highest_NQR_line_MHz": 0.655}, "Ca2": {"Vzz_1e21_V_per_m2": -5.12, "asymmetry": 0.68, "isotope": "43Ca", "quadrupole_coupling_size_MHz": 5.05, "highest_NQR_line_MHz": 1.03}, "Mo1": {"Vzz_1e21_V_per_m2": -17.3, "asymmetry": 0.22, "isotope": "95Mo", "quadrupole_coupling_size_MHz": 9.23, "highest_NQR_line_MHz": 2.74}, "Mo2": {"Vzz_1e21_V_per_m2": 13.0, "asymmetry": 0.43, "isotope": "95Mo", "quadrupole_coupling_size_MHz": 6.9, "highest_NQR_line_MHz": 2.0}, "Si1": {"Vzz_1e21_V_per_m2": -3.48, "asymmetry": 0.89}, "Si2": {"Vzz_1e21_V_per_m2": -3.67, "asymmetry": 0.3}, "O1": {"Vzz_1e21_V_per_m2": -5.27, "asymmetry": 0.64, "Vzz_axis": "at 87° to its shortest bond (to Si)", "isotope": "17O", "quadrupole_coupling_size_MHz": 3.26, "highest_NQR_line_MHz": 0.915}, "O2": {"Vzz_1e21_V_per_m2": -3.68, "asymmetry": 0.66, "Vzz_axis": "at 88° to its shortest bond (to Mo)", "isotope": "17O", "quadrupole_coupling_size_MHz": 2.28, "highest_NQR_line_MHz": 0.638}, "O3": {"Vzz_1e21_V_per_m2": 4.59, "asymmetry": 0.54, "Vzz_axis": "at 14° to its shortest bond (to Si)", "isotope": "17O", "quadrupole_coupling_size_MHz": 2.84, "highest_NQR_line_MHz": 0.811}, "O4": {"Vzz_1e21_V_per_m2": 5.71, "asymmetry": 0.8, "Vzz_axis": "towards a neighbouring Si", "isotope": "17O", "quadrupole_coupling_size_MHz": 3.54, "highest_NQR_line_MHz": 0.967}, "O5": {"Vzz_1e21_V_per_m2": 6.51, "asymmetry": 0.83, "Vzz_axis": "at 34° to its shortest bond (to Si)", "isotope": "17O", "quadrupole_coupling_size_MHz": 4.03, "highest_NQR_line_MHz": 1.09}, "O6": {"Vzz_1e21_V_per_m2": 4.81, "asymmetry": 0.24, "Vzz_axis": "towards a neighbouring Si", "isotope": "17O", "quadrupole_coupling_size_MHz": 2.98, "highest_NQR_line_MHz": 0.883}, "O7": {"Vzz_1e21_V_per_m2": 6.59, "asymmetry": 0.48, "Vzz_axis": "at 31° to its shortest bond (to Si)", "isotope": "17O", "quadrupole_coupling_size_MHz": 4.08, "highest_NQR_line_MHz": 1.18}}}, "ground_state": {"method": "r²SCAN+U", "program": "dft", "energy_above_hull_meV_per_atom": 71, "magnetic_order": "ferrimagnetic"}, "notes_on_the_results": {"notes": ["By Löwdin's projections, O4's p orbital along the axis of Vzz holds 1.62 electrons, and the two across it 1.76 each on average; O5's p orbital along the axis of Vzz holds 1.60 electrons, and the two across it 1.78 each on average; O7's p orbital along the axis of Vzz holds 1.60 electrons, and the two across it 1.79 each on average. These counts move charge from anions to cations, so they compare only between sites with like neighbours, and to about 0.03 electron. In our tests an imbalance of under 0.2 electron followed the gradient poorly.", "Where the asymmetry is near 1, Vzz's sign and axis say little.", "The remaining notes are on the crystal's structure and ground state.", "Its opposed Mo moments are equal, as in an antiferromagnet, and it counts as ferrimagnetic only because no symmetry relates their sites.", "A U works against bonds between atoms of Mo or W, and favours moments in their place. In this crystal, atoms of Mo or W have moments, and their polyhedra share edges or faces. Not all such neighbours really bond. But if these do, their moments, their couplings and the gap may be false, and a form with shorter bonds may be more stable. An oxide may also seem much more stable than it is: of 36 with such moments, the U lowered the energy above the hull in 28, and by over 100 meV per atom in 11."]}, "run_times": {"this_property": ["r²SCAN+U single point with electric field gradients (46 atoms, 80 k-points, spin-polarised): 70 s on 16 vCPUs (AMD EPYC).", "r²SCAN+U single point (46 atoms, 80 k-points, spin-polarised): 91 s on 16 vCPUs (AMD EPYC).", "Together these used 43 vCPU-minutes."]}}